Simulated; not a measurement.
{"formula": "Mg3Mo2Al18", "space_group": "Fd-3m", "property": "pair of antisites", "of": {"defect": "Al and Mg on each other's sites", "charge": 0}, "method": {"name": "r²SCAN supercell, relaxed in a fixed cell", "program": "dft", "known_error": "It wasn't checked against measurement; in our tests larger cells changed it by up to 0.52 eV, and may change it by more where the two atoms aren't neighbours or leave their sites."}, "notes": ["Two nearby atoms of unlike elements, from among Al, Mg and Mo, were exchanged in a supercell of 92 atoms that repeats every 10.3 Å, and all atoms were relaxed in the fixed cell.", "An element's sites are numbered in the order in which the structure lists them."], "values": {"energy_to_exchange_two_nearby_atoms_eV": 0.74}, "structure": {"origin_choice": 2, "cell": {"a": 14.565}, "sites": [["Mg", "8a", 0.125, 0.125, 0.125], ["Mg", "16c", 0, 0, 0], ["Mo", "16d", 0.5, 0.5, 0.5], ["Al", "48f", 0.4837, 0.125, 0.125], ["Al", "96g", 0.0588, 0.0588, 0.3238]], "relaxed_in": "r²SCAN", "starting_structure": "a calculated one from the Materials Project"}, "ground_state": {"method": "r²SCAN", "program": "dft", "energy_above_hull_meV_per_atom": 0, "magnetic_order": "none"}, "notes_on_the_results": {"notes": ["The cheapest pair is Al2–Mg1 (3.20 Å), whose exchange takes 0.74 eV.", "The mean distance to the atoms that were nearest to each site goes from 2.82 to 2.87 Å with Mg on Al2's site (1 Mo and 8 Al, which end at 2.73 to 2.99 Å) and from 3.19 to 3.19 Å with Al on Mg1's site (5 Mg and 11 Al, which end at 3.00 to 3.42 Å).", "A learned potential (PET-OMat) gave DFT its first guesses, and found no other low minimum by pushing the atoms around this pair, leaving aside any in which it goes back. Also relaxed: Al2–Mg2 (3.10 Å), 0.01 eV higher; Al1–Mg1 (5.39 Å), 0.21 eV higher; Al1–Mg1 (5.22 Å), 0.22 eV higher; Al1–Mg2 (4.27 Å), 0.24 eV higher. Part of that comparison is only on the relaxation's coarser k-points. Further pairs were relaxed only with that potential, which puts Al2–Mo (2.84 Å), Al1–Mo (2.59 Å), Mg2–Mo (5.15 Å) and Mg1–Mo (6.04 Å) higher, though it can misrank them."]}, "run_times": {"this_property": ["The learned potential PET-OMat, relaxations of a supercell with an antisite pair (92 atoms, 9 defect positions): 96 s on 16 vCPUs (AMD EPYC).", "r²SCAN relaxation in a fixed cell, 8 runs (92 atoms, 18 k-points): from 49 s (4 steps) to 82 s (6 steps) on 16 vCPUs (AMD EPYC), summing to 8.7 min.", "r²SCAN single point, 17 runs: from 21 s (46 atoms, 192 k-points) to 3.5 min (92 atoms, 96 k-points) on 16 vCPUs (AMD EPYC), summing to 29 min.", "r²SCAN single point (46 atoms, 36 k-points): 26 s on 4 vCPUs (AMD EPYC).", "Together these used 10 vCPU-hours.", "Its runs, timed or not, include those on the perfect crystal."]}}